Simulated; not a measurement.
{"formula": "LaRhGe", "space_group": "P2_1/c", "property": "orbital make-up of the electronic states", "method": {"name": "r²SCAN, with Löwdin's projections of the states", "program": "our DFT code", "known_error": "In our tests on 61 crystals, our DFT code and VASP agreed within 0.05 eV on a centre and 1 point on a share nine times in ten, but another choice of orbitals often changes a share by 10 to 60% of itself, and typically moves a centre by 0.1 eV, or by 0.3 for an early metal's d and 0.7 for a metal's p."}, "notes": ["Our DFT code projects the states on free atoms' orbitals, made orthogonal by Löwdin's method, and our own script averages over energy, so counts and shares are approximate.", "A shell's centre is the mean energy of the middle 80% of its filled states, over all its element's atoms, and its marks are the means around their 10% and 90% points. Its count includes its share of the bonds, so a formally empty shell has one too.", "Energies are from the Fermi level, and states are counted down to −12 eV, or −17 for La 5d, Ge 4s and Ge 4p. A shell may have gaps between its marks, so its centre is a mean and needn't be a level. Weight in a distant band can pull a mark far out, and the centre too.", "Densities of states are of both spins, and are converged to about 5%, except beside narrow peaks and in dips. Those at the Fermi level are averaged over about 0.1 eV, so beside a steep edge they take in its tail.", "The rest of the states lies in shells that aren't named, such as most elements' outer s, or in no orbital, as between the atoms. Most metals' empty p shells aren't projected on, so their neighbours' counts and shares take in part of that weight.", "The d shell of La is wide enough to take in part of the neighbours' states, so its weight in the filled states and at the Fermi level can be too high.", "The f shell of La is empty in the free atom, so its count is mixed in from other states, and its weight in the filled states and at the Fermi level depends much on the projection.", "The remaining notes are on the crystal's structure and ground state.", "The crystal lies 116 meV per atom above another structure of this formula, one from Alexandria in space group P2_1/c too but with its atoms arranged differently."], "structure": {"cell": {"a": 6.003, "b": 6.588, "c": 7.416, "beta": 115.72}, "sites": [["La", "4e", 0.2078, 0.1492, 0.3731], ["Rh", "4e", 0.2541, 0.6068, 0.5786], ["Ge", "4e", 0.355, 0.5944, 0.2867]], "relaxed_in": "r²SCAN", "starting_structure": "a calculated one from the Alexandria database"}, "values": {"filled_shells": {"La 5d": {"electrons_per_atom": 2.1, "centre_eV": -2.15, "lower_mark_eV": -6.5, "upper_mark_eV": -0.3}, "La 4f": {"electrons_per_atom": 0.2, "centre_eV": -1.71, "lower_mark_eV": -4.3, "upper_mark_eV": -0.2}, "Rh 4d": {"electrons_per_atom": 8.3, "centre_eV": -2.52, "lower_mark_eV": -3.9, "upper_mark_eV": -1.1}, "Ge 4s": {"electrons_per_atom": 1.4, "centre_eV": -8.82, "lower_mark_eV": -9.6, "upper_mark_eV": -5.3}, "Ge 4p": {"electrons_per_atom": 2.7, "centre_eV": -2.86, "lower_mark_eV": -4.6, "upper_mark_eV": -0.5}}, "states_at_the_fermi_level_per_eV_per_atom": 0.73, "mean_states_per_eV_per_atom_in_ranges_from_the_fermi_level": {"−1.5 to 0 eV": 0.75, "−0.3 to 0 eV": 0.72, "0 to 0.3 eV": 0.57, "0 to 1.5 eV": 0.61}, "shares_at_the_fermi_level_percent": {"La 5d": 34, "Rh 4d": 26, "Ge 4p": 24, "La 4f": 4, "Ge 4s": 2, "the rest": 10}, "states_at_the_fermi_level_per_eV_per_atom_of_its_element": {"La 5d": 0.75, "La 4f": 0.097, "Rh 4d": 0.56, "Ge 4s": 0.033, "Ge 4p": 0.53}}, "ground_state": {"method": "r²SCAN", "program": "our DFT code", "energy_above_hull_meV_per_atom": 116, "magnetic_order": "none"}, "notes_on_the_results": {"notes": ["Within 1.5 eV of the Fermi level the density of states, per eV and atom and averaged over about 0.1 eV, is highest (0.90) at −1.25 eV. Within 1.5 eV of the Fermi level it is lowest (0.53) at +0.20 eV."]}, "run_times": {"this_property": ["Our DFT code, r²SCAN single point with density of states (12 atoms, 252 k-points, 1,200-point k-mesh for the density of states): 48 s on 16 vCPUs (AMD EPYC)."]}}